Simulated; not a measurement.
{"series": "Guests put into the same voids of amorphous Ni₆₀Nb₄₀, in which only the guest changes", "guest": "P", "host": "amorphous Ni₆₀Nb₄₀", "what": "One extra P atom, put in turn into each cell's roomiest void and the roomiest that lies 4.5 Å or more from that, and the lowest way that was found out of the place in which it comes to rest. That can be the site of a host atom, which it has pushed away. These are single hops, often uphill or with neighbours moving too, and not a path across the film.", "method": "Plane-wave PAW DFT in our DFT code, in neutral cells at the host's own lattice, with a Gaussian smearing of 0.1 eV and no vibrational terms. r²SCAN relaxed the atoms to about 0.025 eV/Å, and ran climbing-image elastic bands to 0.06, at the one k-point (¼, ¼, ¼) and without the program's default test that a top has only one unstable direction. Its energies are single points with a search for lower electronic states, on a shifted 2×2×2 mesh, with a smooth cutoff centred on 510 eV, and are extrapolated to no smearing. PBEsol and RPBE have the same structures, scaled to the host's volume in that functional, with no relaxation or search of their own, so a very low barrier can come out negative. They start from r²SCAN's state, or for a foreign guest from V to Ni afresh, with a moment on it.", "search": "The learned potential PET-MAD-S 1.6 let the guest fall, up to six times, to any lower state that it found within 2 Å or behind a barrier under 0.3 eV. It then pulled it in up to 16 directions until it rested in a well 2 Å or more away, and relaxed up to six of those paths. r²SCAN ran up to four of the lowest. From r²SCAN's start, another learned potential then made bands to up to 32 points around the guest, and r²SCAN ran up to three of the lowest. Where r²SCAN met a lower start, both searches proposed again from there, for up to six rounds in all. r²SCAN's lowest band from the last start that moves the guest 1.8 Å or more is given, with any that ends in a well preferred.", "definitions": "The solution energy is the cell's with the guest, less the host's and that of an atom of the guest's element. Where the host relaxed to a lower state once the guest was taken out, that state is the reference (host_settled_by_eV). The barrier is the path's top over its start, and the top over the element is the sum of those two. Any settling of the glass along the path counts in its top and end. An element's reference is its crystal, relaxed in each functional: black P, which swells by over 30% in RPBE. A rate is (kT/h) exp(−barrier/kT), with that prefactor assumed, for a guest that is already at the start. It ignores the hop back, and so is no rate of diffusion. Neighbours lie within 0.45 Å of the sum of the two covalent radii. Charges and volumes are Bader's, and are null where the program warned of unstable basins at or beside the guest, and for Be, whose charges proved erratic. Moments are Hirshfeld's, and in a host that is otherwise no magnet a small one on the cell alone may be an artefact. atoms_near lists those within 3.6 Å of the guest, by their x, y and z from it in Å. band is at the one k-point, and gives each image's distance of the guest from its start in Å, and its energy in eV. Of the other bands, an unfinished one was usually stopped as too high, so its top is no saddle, and one to no well ends under 0.05 eV below its top. band's_warnings are the program's own codes. estimated_change_at_a_relaxed_volume_eV comes from the pressures and the bulk modulus, and isn't included in any value.", "lab_check": "This missed its check. In 16 scored cases in glasses of metals alone, the main method's mean barrier was on average 48% from the measured activation energy of diffusion (Hahn et al., 1987; Dörner and Mehrer, 1991; Sharma et al., 1994; Faupel et al., 2003; Rigoni et al., 2024), and too low in all, where our mark was 20%. So these single hops' barriers and rates shouldn't be taken for those of long-range diffusion. Changes between guests in one glass were off by a mean of 0.18 eV, or 65% of their measured size, and 8 of the 8 over 0.3 eV had the right sign. Ag's mean barrier in CuZr was 32% over a doubtful measurement that we had set aside beforehand. No solution energy was checked.", "known_errors": "Sites differ, so in nitrides and carbides a case's mean solution energy has a standard error of about 0.24 eV (34% of its typical size), and its mean barrier one of 0.23 eV (18%). In other hosts those are 0.16 eV (26%) and 0.18 eV (16%). A missed path leaves a barrier too high, and a missed site leaves a solution energy too high and usually its barrier too low. A settling of the glass that no run exposed counts as binding, and leaves a solution energy too low. The later rounds of the search lowered the first round's top by over 0.1 eV in 161 of 791 voids. In 5% of hops the motion across the top is chiefly the host's, so the barrier of the guest's own step may differ. In 15 cases, a search twice as hard from another seed moved 90 solution energies by a mean of 0.24 eV (31% of their mean size): 22 down and 14 up by over 0.1 eV, and at worst by 2.0. It moved 88 barriers by a mean of 0.29 eV (22% of their mean size): 22 down and 24 up by over 0.1 eV, and at worst by 2.5. It moved those 15 cases' mean barriers by a mean of 0.16 eV (12% of their mean size). Going from the one k-point to the mesh moved 1309 barriers of voids and vacancies by a mean of 0.05 eV (5% of their mean size), and a 3×3×3 mesh then moved 16 voids' barriers by a mean of 0.02 eV (1% of their mean size). VASP's r²SCAN, on the same structures, differed from 23 barriers by a mean of 0.005 eV (0.5% of their mean size). The test of a top's order left 13 voids' barriers unchanged, 12 of them in metallic glasses. Three more, in trial cells of nitrides, gave no comparison, as the repeat found a lower start. No larger cell was tried.", "the_host": {"cells": "3 periodic cells with no surface, chosen from four or five for a low energy and no strong Bragg peak, though so small a cell can be partly ordered or demixed. Learned potentials quenched them from the melt (NEP89, under 1 GPa, at about 1, 2 and 6 K/ps). The learned PET-MAD-S 1.6 annealed each briefly and kept whichever of 580 or more local disturbances, swaps of unlike atoms among them, lowered it, and r²SCAN relaxed it to about zero stress. Such a glass can still settle further, and a deposited film can be more porous, less pure or crystalline.", "atoms_in_a_cell": {"Nb": 40, "Ni": 60}, "in_r²SCAN_without_spin": {"density_g_cm3": 8.9, "one_cell's_rough_bulk_modulus_GPa": 210, "states_at_the_Fermi_level_per_eV_and_atom": 0.9, "mean_Bader_charges_e": {"Nb": 0.94, "Ni": -0.62}}}, "over_the_voids": {"solution_energy_eV": {"count": 6, "mean": {"r²SCAN": -1.75, "PBEsol": -1.82, "RPBE": -1.54}, "r²SCAN's_range": [-2.66, -0.88], "r²SCAN's_standard_error": 0.3, "methods'_agreement_beyond_0.05_eV": {"on_each_member's_sign": {"agree": 6, "disagree": 0}, "on_each_pair's_order": {"agree": 15, "disagree": 0}}}, "barrier_eV": {"count": 6, "mean": {"r²SCAN": 1.1, "PBEsol": 1.11, "RPBE": 0.99}, "r²SCAN's_range": [0.34, 1.88], "r²SCAN's_standard_error": 0.21, "methods'_agreement_beyond_0.05_eV": {"on_each_member's_sign": {"agree": 6, "disagree": 0}, "on_each_pair's_order": {"agree": 13, "disagree": 0, "too_close_to_tell": 2}}}, "top_over_the_element_eV": {"count": 6, "mean": {"r²SCAN": -0.65, "PBEsol": -0.72, "RPBE": -0.56}, "r²SCAN's_range": [-1.27, -0.03], "r²SCAN's_standard_error": 0.17, "methods'_agreement_beyond_0.05_eV": {"on_each_member's_sign": {"agree": 5, "disagree": 0, "too_close_to_tell": 1}, "on_each_pair's_order": {"agree": 13, "disagree": 1, "too_close_to_tell": 1}}}}, "voids": [{"cell": 1, "solution_energy_eV": {"r²SCAN": -0.88, "PBEsol": -0.92, "RPBE": -0.81}, "barrier_eV": {"r²SCAN": 0.34, "PBEsol": 0.46, "RPBE": 0.37}, "top_over_the_element_eV": {"r²SCAN": -0.55, "PBEsol": -0.47, "RPBE": -0.44}, "end_over_start_eV": {"r²SCAN": -0.42, "PBEsol": -0.31, "RPBE": -0.23}, "log10_of_the_hop's_rate_per_s": {"100 °C": {"r²SCAN": 8.4, "PBEsol": 6.7, "RPBE": 7.9, "spread": 1.7}, "400 °C": {"r²SCAN": 10.6, "PBEsol": 9.7, "RPBE": 10.4, "spread": 0.9}}, "in_r²SCAN": {"start's_distance_from_the_void_Å": 0.3, "at_the_start": {"neighbours": {"Nb": {"count": 5, "shortest_Å": 2.38, "mean_Å": 2.48}, "Ni": {"count": 3, "shortest_Å": 2.11, "mean_Å": 2.24}}, "charge_e": -1.1, "volume_Å³": 14.2, "moment_μB": 0.0, "atoms_near": "Ni 1.35 -0.90 1.34; Ni 1.92 -0.20 -0.99; Nb -1.03 1.33 1.68; Nb -0.32 1.80 -1.55; Nb -1.46 -1.86 0.46; Ni -2.27 0.48 -0.75; Nb -0.11 -1.43 -2.03; Nb 1.97 1.80 0.49; Ni 1.20 -2.79 -0.26; Ni -0.55 -0.82 2.97; Ni 0.77 0.32 -3.43"}, "host_atoms_displaced_over_1_Å_at_the_start": {}, "rise_in_the_cell's_pressure_on_insertion_GPa": 2.28, "estimated_change_at_a_relaxed_volume_eV": {"solution_energy": -0.1, "barrier": -0.04}, "at_the_top": {"neighbours": {"Nb": {"count": 5, "shortest_Å": 2.38, "mean_Å": 2.49}, "Ni": {"count": 3, "shortest_Å": 2.11, "mean_Å": 2.24}}, "charge_e": -1.1, "volume_Å³": 14.6, "moment_μB": 0.0, "atoms_near": "Ni 1.30 -0.94 1.37; Ni 1.95 0.07 -1.00; Nb -0.38 1.81 -1.50; Nb -1.42 -1.84 0.55; Nb -1.04 1.28 1.74; Ni -2.30 0.50 -0.58; Nb 0.70 -1.89 -1.55; Nb 1.89 1.83 0.66; Ni 0.68 0.03 -3.19; Ni -0.51 -0.73 3.16; Ni -1.77 0.41 -3.05; Ni 1.05 -3.39 0.36"}, "moving_most_across_the_top": "Nb, 2.5 Å from the guest", "at_the_end": {"neighbours": {"Nb": {"count": 5, "shortest_Å": 2.42, "mean_Å": 2.63}, "Ni": {"count": 4, "shortest_Å": 2.15, "mean_Å": 2.25}}, "charge_e": -1.02, "volume_Å³": 14.6, "moment_μB": 0.0}, "jump_Å": 2.3, "neighbours_left_behind": 4, "other_atoms_that_moved_over_1_Å": ["Nb 1.6", "Ni 1.0"], "band": [[0.0, 0.0], [0.0, 0.2], [0.1, 0.31], [0.1, 0.35], [0.3, 0.26], [0.5, 0.16], [0.8, 0.18], [1.5, 0.0], [1.7, -0.29], [2.0, -0.33], [2.3, -0.42]], "other_bands'_tops_eV": ["0.67", "0.71", "0.64 (unfinished)", "0.67 (unfinished)"], "moved_with_spin": false, "rise_in_the_cell's_pressure_from_start_to_top_GPa": 0.4}}, {"cell": 1, "solution_energy_eV": {"r²SCAN": -2.66, "PBEsol": -2.7, "RPBE": -2.2}, "barrier_eV": {"r²SCAN": 1.88, "PBEsol": 1.91, "RPBE": 1.68}, "top_over_the_element_eV": {"r²SCAN": -0.78, "PBEsol": -0.79, "RPBE": -0.52}, "end_over_start_eV": {"r²SCAN": 1.77, "PBEsol": 1.79, "RPBE": 1.52}, "log10_of_the_hop's_rate_per_s": {"100 °C": {"r²SCAN": -12.5, "PBEsol": -12.9, "RPBE": -9.8, "spread": 3.1}, "400 °C": {"r²SCAN": -0.9, "PBEsol": -1.2, "RPBE": 0.6, "spread": 1.8}}, "in_r²SCAN": {"start's_distance_from_the_void_Å": 0.4, "at_the_start": {"neighbours": {"Nb": {"count": 4, "shortest_Å": 2.75, "mean_Å": 2.79}, "Ni": {"count": 6, "shortest_Å": 2.12, "mean_Å": 2.24}}, "charge_e": -0.65, "volume_Å³": 13.2, "moment_μB": 0.0, "atoms_near": "Ni -0.13 -1.99 0.71; Ni 1.46 0.76 -1.40; Ni -1.37 0.91 1.41; Ni -0.99 0.44 -1.93; Ni 1.12 1.60 1.16; Ni 0.32 -1.71 -1.79; Nb 2.42 -1.32 -0.10; Nb -0.28 2.66 -0.69; Nb -2.46 -1.17 -0.51; Nb 1.10 -0.68 2.57; Nb -2.91 1.94 -0.60; Nb -2.07 -1.46 2.51; Ni 3.24 0.62 1.42"}, "host_atoms_displaced_over_1_Å_at_the_start": {}, "rise_in_the_cell's_pressure_on_insertion_GPa": 1.51, "estimated_change_at_a_relaxed_volume_eV": {"solution_energy": -0.04, "barrier": -0.05}, "at_the_top": {"neighbours": {"Nb": {"count": 4, "shortest_Å": 2.66, "mean_Å": 2.78}, "Ni": {"count": 5, "shortest_Å": 2.04, "mean_Å": 2.21}}, "charge_e": -0.69, "volume_Å³": 14.1, "moment_μB": 0.0, "atoms_near": "Ni 1.17 -1.64 -0.27; Ni -1.04 1.80 -0.17; Ni -0.04 -0.53 2.15; Ni 1.49 1.79 0.25; Ni -1.22 -1.99 0.45; Nb -1.69 -0.69 -1.94; Nb 0.72 1.50 -2.17; Nb -2.51 -0.01 1.09; Ni 2.60 0.12 -1.33; Nb 2.55 -0.32 1.51; Nb 1.26 -1.64 -2.76; Ni -0.11 -3.33 -1.17; Ni -1.23 1.94 2.74"}, "moving_most_across_the_top": "the guest", "at_the_end": {"neighbours": {"Nb": {"count": 4, "shortest_Å": 2.51, "mean_Å": 2.71}, "Ni": {"count": 5, "shortest_Å": 2.05, "mean_Å": 2.28}}, "charge_e": -0.79, "volume_Å³": 14.3, "moment_μB": 0.0}, "jump_Å": 2.38, "neighbours_left_behind": 5, "other_atoms_that_moved_over_1_Å": ["Ni 1.3"], "band": [[0.0, 0.0], [0.2, 0.2], [0.7, 1.24], [1.1, 1.75], [1.6, 1.84], [1.9, 1.89], [2.2, 1.83], [2.4, 1.77]], "other_bands'_tops_eV": ["1.89", "1.95", "1.95", "1.95", "2.28 (unfinished)"], "moved_with_spin": false, "rise_in_the_cell's_pressure_from_start_to_top_GPa": 0.67}}, {"cell": 2, "solution_energy_eV": {"r²SCAN": -1.06, "PBEsol": -1.16, "RPBE": -1.03}, "barrier_eV": {"r²SCAN": 1.02, "PBEsol": 0.98, "RPBE": 0.89}, "top_over_the_element_eV": {"r²SCAN": -0.03, "PBEsol": -0.18, "RPBE": -0.14}, "end_over_start_eV": {"r²SCAN": 0.0, "PBEsol": 0.0, "RPBE": 0.09}, "log10_of_the_hop's_rate_per_s": {"100 °C": {"r²SCAN": -0.9, "PBEsol": -0.4, "RPBE": 0.9, "spread": 1.8}, "400 °C": {"r²SCAN": 5.5, "PBEsol": 5.8, "RPBE": 6.5, "spread": 1.0}}, "in_r²SCAN": {"start's_distance_from_the_void_Å": 0.8, "at_the_start": {"neighbours": {"Nb": {"count": 5, "shortest_Å": 2.37, "mean_Å": 2.48}, "Ni": {"count": 3, "shortest_Å": 2.1, "mean_Å": 2.29}}, "charge_e": -1.2, "volume_Å³": 14.7, "moment_μB": 0.0, "atoms_near": "Ni -1.83 -0.84 -0.59; Ni 2.29 -0.41 -0.20; Nb 0.97 0.30 2.14; Nb 0.38 -0.36 -2.32; Ni -1.20 1.54 -1.47; Nb 1.12 2.22 -0.02; Nb 0.22 -2.50 0.41; Nb -1.97 1.32 1.11; Ni -1.68 -1.25 1.91; Ni -0.96 -2.60 -1.98; Ni 2.22 -1.93 1.76; Ni -0.17 2.55 2.51"}, "host_atoms_displaced_over_1_Å_at_the_start": {}, "rise_in_the_cell's_pressure_on_insertion_GPa": 2.0, "estimated_change_at_a_relaxed_volume_eV": {"solution_energy": -0.08, "barrier": -0.03}, "at_the_top": {"neighbours": {"Nb": {"count": 5, "shortest_Å": 2.36, "mean_Å": 2.59}, "Ni": {"count": 3, "shortest_Å": 2.12, "mean_Å": 2.36}}, "charge_e": -0.99, "volume_Å³": 15.2, "moment_μB": 0.0, "atoms_near": "Ni 2.06 0.38 0.31; Ni -2.23 0.02 -0.17; Nb -0.48 0.58 -2.23; Nb -0.71 -2.13 0.92; Nb 0.00 0.90 2.30; Nb 0.27 2.62 0.17; Ni 1.45 -1.26 1.95; Ni -1.62 -1.80 -1.67; Nb 2.08 -0.66 -2.14; Ni 0.68 -2.77 -1.41; Ni 2.18 1.85 -1.68; Ni -2.03 2.31 -1.28; Ni -2.45 -0.58 2.26; Ni 2.92 -1.86 0.08"}, "moving_most_across_the_top": "the guest", "at_the_end": {"neighbours": {"Nb": {"count": 3, "shortest_Å": 2.35, "mean_Å": 2.5}, "Ni": {"count": 5, "shortest_Å": 2.12, "mean_Å": 2.22}}, "charge_e": -0.78, "volume_Å³": 13.4, "moment_μB": 0.0}, "jump_Å": 2.72, "neighbours_left_behind": 5, "other_atoms_that_moved_over_1_Å": [], "band": [[0.0, 0.0], [0.5, 0.48], [1.1, 1.01], [1.6, 0.86], [2.1, 0.44], [2.4, 0.12], [2.7, 0.01]], "other_bands'_tops_eV": ["1.01", "1.01", "1.28 (unfinished)", "1.44 (unfinished)", "1.53 (unfinished)", "1.60 (unfinished)"], "moved_with_spin": false, "rise_in_the_cell's_pressure_from_start_to_top_GPa": 0.32}}, {"cell": 2, "solution_energy_eV": {"r²SCAN": -1.39, "PBEsol": -1.46, "RPBE": -1.33}, "barrier_eV": {"r²SCAN": 0.93, "PBEsol": 0.89, "RPBE": 0.86}, "top_over_the_element_eV": {"r²SCAN": -0.47, "PBEsol": -0.57, "RPBE": -0.47}, "end_over_start_eV": {"r²SCAN": 0.77, "PBEsol": 0.8, "RPBE": 0.78}, "log10_of_the_hop's_rate_per_s": {"100 °C": {"r²SCAN": 0.4, "PBEsol": 0.8, "RPBE": 1.2, "spread": 0.8}, "400 °C": {"r²SCAN": 6.2, "PBEsol": 6.5, "RPBE": 6.7, "spread": 0.5}}, "in_r²SCAN": {"start's_distance_from_the_void_Å": 1.0, "at_the_start": {"neighbours": {"Nb": {"count": 5, "shortest_Å": 2.39, "mean_Å": 2.52}, "Ni": {"count": 4, "shortest_Å": 2.2, "mean_Å": 2.3}}, "charge_e": -1.16, "volume_Å³": 14.4, "moment_μB": 0.0, "atoms_near": "Ni 1.72 -1.32 -0.39; Ni -0.29 -2.07 0.91; Ni -0.49 1.66 1.56; Ni 0.57 0.41 -2.26; Nb 2.04 1.25 -0.05; Nb -2.28 -0.08 0.83; Nb -0.90 -1.66 -1.67; Nb -0.91 2.25 -0.95; Nb 1.33 -0.35 2.27; Ni -1.13 -0.67 3.04; Ni -1.99 0.73 -2.80"}, "host_atoms_displaced_over_1_Å_at_the_start": {"Nb": 1}, "rise_in_the_cell's_pressure_on_insertion_GPa": 2.06, "estimated_change_at_a_relaxed_volume_eV": {"solution_energy": -0.09, "barrier": -0.02}, "at_the_top": {"neighbours": {"Nb": {"count": 5, "shortest_Å": 2.33, "mean_Å": 2.57}, "Ni": {"count": 3, "shortest_Å": 2.16, "mean_Å": 2.28}}, "charge_e": -1.06, "volume_Å³": 14.9, "moment_μB": 0.0, "atoms_near": "Ni -0.66 1.90 0.80; Ni -0.27 -2.21 0.10; Nb -2.31 -0.34 -0.08; Nb 1.91 0.31 -1.38; Ni -0.88 -0.88 2.11; Nb 1.89 -0.72 1.38; Nb -0.66 1.79 -1.83; Ni 1.58 1.72 1.78; Ni 1.79 -2.21 -0.96; Nb -0.59 -1.78 -2.43; Nb 1.84 3.06 -0.36"}, "moving_most_across_the_top": "the guest", "at_the_end": {"neighbours": {"Nb": {"count": 5, "shortest_Å": 2.38, "mean_Å": 2.61}, "Ni": {"count": 4, "shortest_Å": 2.1, "mean_Å": 2.18}}, "charge_e": -0.99, "volume_Å³": 13.8, "moment_μB": 0.0}, "jump_Å": 3.0, "neighbours_left_behind": 6, "other_atoms_that_moved_over_1_Å": ["Ni 1.3"], "band": [[0.0, 0.0], [0.2, 0.29], [0.6, 0.7], [1.0, 0.93], [1.4, 0.7], [1.7, 0.53], [1.9, 0.54], [2.1, 0.5], [2.3, 0.73], [2.7, 0.85], [3.0, 0.75]], "band's_warnings": ["neb_end_point"], "other_bands'_tops_eV": ["0.93", "0.93", "0.93", "0.93", "1.29"], "moved_with_spin": false, "rise_in_the_cell's_pressure_from_start_to_top_GPa": 0.2}}, {"cell": 3, "took_the_site_of_a_host_atom": "Ni", "solution_energy_eV": {"r²SCAN": -2.22, "PBEsol": -2.32, "RPBE": -1.89}, "barrier_eV": {"r²SCAN": 1.42, "PBEsol": 1.37, "RPBE": 1.15}, "top_over_the_element_eV": {"r²SCAN": -0.8, "PBEsol": -0.95, "RPBE": -0.74}, "end_over_start_eV": {"r²SCAN": 1.19, "PBEsol": 1.18, "RPBE": 0.93}, "log10_of_the_hop's_rate_per_s": {"100 °C": {"r²SCAN": -6.3, "PBEsol": -5.6, "RPBE": -2.7, "spread": 3.6}, "400 °C": {"r²SCAN": 2.5, "PBEsol": 2.9, "RPBE": 4.5, "spread": 2.0}}, "in_r²SCAN": {"start's_distance_from_the_void_Å": 2.5, "at_the_start": {"neighbours": {"Nb": {"count": 4, "shortest_Å": 2.55, "mean_Å": 2.77}, "Ni": {"count": 6, "shortest_Å": 2.13, "mean_Å": 2.29}}, "charge_e": -0.79, "volume_Å³": 14.1, "moment_μB": 0.0, "atoms_near": "Ni 1.53 0.91 1.16; Ni -2.11 0.43 -0.03; Ni -0.63 0.57 -2.09; Ni -1.16 -1.48 1.31; Ni -0.86 1.01 2.04; Ni 1.37 1.70 -1.15; Nb 2.00 -1.14 -1.09; Nb -1.37 -1.92 -1.27; Nb 1.31 -1.38 2.20; Nb -0.68 2.85 -0.03; Ni 0.58 -3.07 0.43"}, "host_atoms_displaced_over_1_Å_at_the_start": {"Ni": 1}, "rise_in_the_cell's_pressure_on_insertion_GPa": 1.52, "estimated_change_at_a_relaxed_volume_eV": {"solution_energy": -0.05, "barrier": -0.03}, "at_the_top": {"neighbours": {"Nb": {"count": 4, "shortest_Å": 2.39, "mean_Å": 2.56}, "Ni": {"count": 4, "shortest_Å": 2.11, "mean_Å": 2.32}}, "charge_e": -0.86, "volume_Å³": 14.3, "moment_μB": 0.0, "atoms_near": "Ni -1.07 1.64 -0.78; Ni 0.18 0.99 1.94; Ni 0.43 -2.19 -0.51; Nb 2.21 -0.70 0.57; Nb -2.03 -1.36 0.18; Nb 1.36 1.31 -1.78; Ni 1.06 2.45 0.36; Nb -0.92 -0.71 -2.54; Ni -2.24 1.14 1.41; Ni 1.60 -0.98 -2.43; Ni 0.23 -2.47 1.90; Ni -1.47 -0.75 2.73; Ni -3.10 0.38 -1.74"}, "moving_most_across_the_top": "Ni, 2.2 Å from the guest", "at_the_end": {"neighbours": {"Nb": {"count": 4, "shortest_Å": 2.38, "mean_Å": 2.44}, "Ni": {"count": 4, "shortest_Å": 2.15, "mean_Å": 2.26}}, "charge_e": -0.99, "volume_Å³": 13.8, "moment_μB": 0.0}, "jump_Å": 2.24, "neighbours_left_behind": 6, "other_atoms_that_moved_over_1_Å": ["Ni 1.9"], "band": [[0.0, 0.0], [0.2, 0.27], [0.7, 0.71], [1.2, 1.23], [1.7, 1.48], [2.1, 1.33], [2.2, 1.29]], "other_bands'_tops_eV": ["1.49", "1.49", "1.62 (unfinished)", "2.25 (unfinished)", "2.47 (unfinished)"], "moved_with_spin": false, "rise_in_the_cell's_pressure_from_start_to_top_GPa": 0.38}}, {"cell": 3, "solution_energy_eV": {"r²SCAN": -2.3, "PBEsol": -2.38, "RPBE": -2.0}, "barrier_eV": {"r²SCAN": 1.03, "PBEsol": 1.04, "RPBE": 0.97}, "top_over_the_element_eV": {"r²SCAN": -1.27, "PBEsol": -1.33, "RPBE": -1.04}, "end_over_start_eV": {"r²SCAN": 0.29, "PBEsol": 0.32, "RPBE": 0.31}, "log10_of_the_hop's_rate_per_s": {"100 °C": {"r²SCAN": -1.0, "PBEsol": -1.2, "RPBE": -0.2, "spread": 1.0}, "400 °C": {"r²SCAN": 5.4, "PBEsol": 5.3, "RPBE": 5.9, "spread": 0.6}}, "in_r²SCAN": {"start's_distance_from_the_void_Å": 0.3, "at_the_start": {"neighbours": {"Nb": {"count": 4, "shortest_Å": 2.48, "mean_Å": 2.6}, "Ni": {"count": 5, "shortest_Å": 2.15, "mean_Å": 2.29}}, "charge_e": -0.84, "volume_Å³": 13.8, "moment_μB": 0.0, "atoms_near": "Ni -1.54 -0.59 -1.38; Ni 2.09 0.52 0.14; Ni -0.57 -2.08 0.48; Ni -0.73 -0.04 2.10; Nb 0.14 2.28 0.96; Nb 1.07 -1.50 -1.80; Nb 0.41 1.42 -2.15; Ni -1.70 1.91 -0.93; Nb 1.47 -1.38 1.86; Ni -2.72 -0.43 0.96; Ni 1.64 0.92 2.73"}, "host_atoms_displaced_over_1_Å_at_the_start": {}, "rise_in_the_cell's_pressure_on_insertion_GPa": 1.63, "estimated_change_at_a_relaxed_volume_eV": {"solution_energy": -0.06, "barrier": -0.03}, "at_the_top": {"neighbours": {"Nb": {"count": 3, "shortest_Å": 2.42, "mean_Å": 2.72}, "Ni": {"count": 6, "shortest_Å": 2.07, "mean_Å": 2.31}}, "charge_e": -0.61, "volume_Å³": 13.8, "moment_μB": 0.0, "atoms_near": "Ni -0.26 -1.22 -1.65; Ni 0.43 -0.54 2.04; Ni -0.68 1.66 -1.23; Ni -1.66 -1.06 0.97; Nb 1.34 1.84 0.80; Ni 0.59 -2.41 0.31; Ni -1.82 1.84 0.95; Nb 1.49 0.93 -2.21; Nb -2.69 0.15 -1.15; Ni 3.11 -0.03 0.02; Ni -0.91 0.52 -3.36; Nb 2.19 -1.98 -2.03"}, "moving_most_across_the_top": "the guest", "at_the_end": {"neighbours": {"Nb": {"count": 4, "shortest_Å": 2.53, "mean_Å": 2.68}, "Ni": {"count": 5, "shortest_Å": 2.08, "mean_Å": 2.19}}, "charge_e": -0.77, "volume_Å³": 13.5, "moment_μB": 0.0}, "jump_Å": 2.37, "neighbours_left_behind": 5, "other_atoms_that_moved_over_1_Å": [], "band": [[0.0, 0.0], [0.3, 0.16], [0.7, 0.76], [1.2, 1.01], [1.7, 0.92], [2.1, 0.53], [2.4, 0.29]], "other_bands'_tops_eV": ["1.01", "1.71 (unfinished)", "2.69 (unfinished)"], "moved_with_spin": false, "rise_in_the_cell's_pressure_from_start_to_top_GPa": 0.34}}], "run_times": ["a search for paths on the learned potential PET-MAD-S 1.6 (101 atoms): 1,781 s on 16 vCPUs (Intel Xeon).", "r²SCAN relaxations and elastic bands in our DFT code, for a guest in a void, 13 runs (101 atoms): 26 to 114 s each on one H100.", "searches for saddles and their ends with a learned potential, and not DFT, 6 runs (101 atoms): 71 to 143 s each on one shared H100.", "searches for lower electronic states, and single points in r²SCAN, PBEsol and RPBE, in our DFT code, 6 runs (101 atoms): 112 to 135 s each on one H100.", "a search for paths on the learned potential PET-MAD-S 1.6 (101 atoms): 1,514 s on 4 vCPUs (AMD EPYC).", "r²SCAN relaxation of an element's crystal in our DFT code (4 atoms): 27 s on 8 vCPUs (AMD EPYC).", "PBEsol relaxation of an element's crystal in our DFT code (4 atoms): 21 s on 8 vCPUs (AMD EPYC).", "RPBE relaxation of an element's crystal in our DFT code (4 atoms): 36 s on 8 vCPUs (AMD EPYC).", "searches for lower electronic states, and single points in r²SCAN, PBEsol and RPBE, in our DFT code, 3 runs (100 atoms): 40 to 52 s each on one H200."]}